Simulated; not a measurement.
{"formula": "K6SbF12", "space_group": "R-3", "property": "magnetic ground state among collinear orders", "method": {"name": "r²SCAN", "program": "dft", "known_error": "On oxides and halides that come out as metals without a U in our tests, it told rightly whether a magnet has a net moment or is an antiferromagnet in 25 of 44, and gave moments to 32 of 38 that have no magnetic order. Its competing phases and elements may have used any of our builds. Put on one zero, their energies agreed within 0.13 meV per atom in nine of ten, but about one magnetic run in fifty ended in another state."}, "notes": ["The moments are spins alone, and a site's is that within a sphere whose radius is about 0.4 of its atom's shortest bond.", "A label such as F1 counts that element's sites, in the structure's order.", "The values with spin–orbit coupling rest on a further run, with no atom moved and the spins started along c. All the others leave it out.", "r²SCAN can give a metal moments that are too large, or that the real one lacks, and can choose the wrong order."], "caution": "Some of these results are doubtful; see the notes after them.", "values": {"magnetic_order": "ferromagnetic", "kind_of_order_is_decided_in_this_method": false, "net_moment_μB_per_formula_unit": 1.0, "magnetisation_T": 0.03, "site_moments_μB": {"F1": 0.17}, "spin_polarisation_at_fermi_level_percent": -100, "whole_band_gap_of_the_insulating_spin_eV": 4.4, "with_spin_orbit": {"sizes_of_spin_moments_μB": {"F": {"from": 0.0, "to": 0.17}}, "net_spin_moment_μB_per_formula_unit": 1.0}, "without_it_on_the_same_k_points": {"sizes_of_spin_moments_μB": {"F": {"from": 0.0, "to": 0.17}}, "net_spin_moment_μB_per_formula_unit": 1.0}, "list_of_orders": [{"order": "parallel spins", "energy_meV_per_magnetic_atom": 0}, {"order": "spins opposed in all of the F1–F1 pairs at 3.33 Å", "energy_meV_per_magnetic_atom": 1.0}, {"order": "parallel spins on F1 with the smaller F1 opposed (0.2 μB on only 2/3 of the F)", "energy_meV_per_magnetic_atom": 5.6}, {"order": "no moments", "energy_meV_per_magnetic_atom": 25}]}, "structure": {"cell": {"a": 11.376, "c": 10.562}, "sites": [["K", "18f", 0.0326, 0.2398, 0.6389], ["Sb", "3a", 0, 0, 0], ["F", "18f", 0.0281, 0.2299, 0.3945], ["F", "18f", 0.0281, 0.1491, 0.8978]], "relaxed_in": "r²SCAN", "starting_structure": "a calculated one from the Alexandria database"}, "ground_state": {"method": "r²SCAN", "program": "dft", "energy_above_hull_meV_per_atom": 66}, "notes_on_the_results": {"notes": ["By their coarse meshes of k-points, the list's energies can be several meV off.", "The polarisation is averaged over about 0.1 eV, and is negative since it favours the minority spin.", "The magnetic order is undecided, since the lowest states are too close to rank with confidence. One of them has opposed spins and no net moment, and the values are for another.", "This is the lowest state found from 11 collinear starts. The list's distances and energies, per magnetic atom, are from rougher runs with fewer k-points, on the structure relaxed from parallel spins. With the full k-points, and relaxed only where that promised a gain, the best other state lies 1.0 meV per magnetic atom higher. The atoms that count as magnetic here are half of the F.", "The ground state's Fermi level lies less than 0.1 eV below a gap of about 3.9 eV, with 1 hole between them for every 19 atoms. It is a half-metal, with its gap in the majority spin. The crystal's carriers and moments are those of holes in its anions' p bands. A functional without exact exchange spreads such holes too far, and so can a hybrid on the same symmetric structure. A real crystal would probably trap them, on single anions or in bonds between two, and not be a magnetic metal."]}}